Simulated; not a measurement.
{"formula": "LaCoGe2", "space_group": "Cmcm", "property": "electric field gradients and quadrupole couplings", "method": {"name": "r²SCAN", "program": "dft", "known_error": "In our tests on 74 crystals, none a known magnet or with a U, 83 quadrupole couplings lay typically 10% from the measured ones, but small ones can be far off, and in four salts with nearly degenerate d orbitals Fe's Mössbauer splittings were mostly 1.6 to 3 times too large."}, "notes": ["The gradients are for atoms at rest. Vzz is the tensor's principal value of largest size. A coupling is the size of eQVzz/h, for the isotope's tabulated quadrupole moment Q (Stone, IAEA, INDC(NDS)-0833, 2021). A site's number counts its element's sites in the structure's order.", "The gradients are those of the magnetic state, whose order, uneven filling of the orbitals or slight distortion can give a site a gradient or an asymmetry that the structure's symmetry forbids. Where it makes a site's atoms differ, the largest is given. An NQR line leaves out the hyperfine field of that order, which would split it."], "caution": "Some of these results are doubtful; see the notes after them.", "structure": {"cell": {"a": 4.322, "b": 17.032, "c": 4.217}, "sites": [["La", "4c", 0, 0.11, 0.25], ["Co", "4c", 0, 0.3194, 0.25], ["Ge", "4c", 0, 0.4561, 0.25], ["Ge", "4c", 0, 0.7499, 0.25]], "relaxed_in": "r²SCAN", "starting_structure": "a calculated one from the Materials Project"}, "values": {"sites": {"La": {"Vzz_1e21_V_per_m2": 3.24, "asymmetry": 0.98, "isotope": "139La", "quadrupole_coupling_size_MHz": 16.1, "highest_NQR_line_MHz": 3.1}, "Co": {"Vzz_1e21_V_per_m2": -2.22, "asymmetry": 0.46, "Vzz_axis": "along b (towards a neighbouring Ge)", "isotope": "59Co", "quadrupole_coupling_size_MHz": 22.5, "highest_NQR_line_MHz": 4.72}, "Ge1": {"Vzz_1e21_V_per_m2": 9.54, "asymmetry": 0.08, "isotope": "73Ge", "quadrupole_coupling_size_MHz": 45.2, "highest_NQR_line_MHz": 7.53}, "Ge2": {"Vzz_1e21_V_per_m2": -9.45, "asymmetry": 0.41, "isotope": "73Ge", "quadrupole_coupling_size_MHz": 44.8, "highest_NQR_line_MHz": 7.37}}}, "ground_state": {"method": "r²SCAN", "program": "dft", "energy_above_hull_meV_per_atom": 0, "magnetic_order": "antiferromagnetic"}, "notes_on_the_results": {"notes": ["By Löwdin's projections, Co's d orbitals hold 7.93 electrons, and dxy + dx²−y² − (dxz + dyz)/2 − dz² is −0.05, with z along the axis of Vzz. These counts move charge from anions to cations, so they compare only between sites with like neighbours, and to about 0.03 electron. A positive imbalance makes Vzz more positive, but uneven p orbitals, which aren't counted, often outweigh it.", "At La, Ge1 and Ge2, a coarser mesh of k-points may change the gradient by up to a quarter, or by 0.04 × 10²¹ V/m² where it is small.", "Where the asymmetry is near 1, Vzz's sign and axis say little.", "The remaining notes are on the crystal's structure and ground state.", "Only some starts reach its moments, and DFT often gives such a metal moments that the real one lacks, so this one's may not be real.", "In its magnetic order, a distortion strains the crystal by up to 0.3%, which is averaged out in the structure that is given."]}, "run_times": {"this_property": ["r²SCAN single point with electric field gradients, 2 runs (16 atoms, spin-polarised): 3.0 min (280 k-points) and 10 min (672 k-points) on 16 vCPUs.", "r²SCAN single point (16 atoms, 280 k-points, spin-polarised): 3.2 min on 16 vCPUs (Intel Xeon).", "Together these used 4.3 vCPU-hours."]}}